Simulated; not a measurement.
{"formula": "BiGaAl2S6", "space_group": "C2/c", "property": "band gap under pressure", "method": {"name": "r²SCAN+rVV10, from cells of slightly less and more volume with the shape and atoms relaxed, at 0 K", "program": "dft", "known_error": "In our tests of r²SCAN on nine mostly stiff crystals without moments, the gap's dE/d ln V was on average 1.0 eV from the measured one and its dE/dP 7 meV per GPa, though a soft crystal's error per GPa can be many times that."}, "notes": ["Its molecules, chains or layers are only weakly bound to one another, so the modulus, and any slope per GPa, is rough.", "The slopes leave out spin–orbit coupling, which can change them.", "The remaining notes are on the crystal's structure and ground state.", "Without spin–orbit coupling, the gap in r²SCAN+rVV10 of a compound of Pb, Bi or Po can be far wider than the real one, as it is in PbTe and Bi₂Te₃.", "With spin–orbit coupling a gap in r²SCAN+rVV10 is usually too narrow, so it needn't be nearer the real one than the gap without."], "structure": {"cell": {"a": 12.534, "b": 12.477, "c": 6.73, "beta": 112.03}, "sites": [["Bi", "4e", 0, 0.0899, 0.25], ["Ga", "4e", 0, 0.8161, 0.25], ["Al", "8f", 0.0802, 0.4148, 0.1289], ["S", "8f", 0.1195, 0.43, 0.4915], ["S", "8f", 0.1253, 0.2528, 0.0636], ["S", "8f", 0.1287, 0.0685, 0.688]], "relaxed_in": "r²SCAN+rVV10", "starting_structure": "a calculated one from the Alexandria database"}, "values": {"gap_slope_with_pressure_meV_per_GPa": -239, "gap_slope_with_log_volume_eV": 3.59, "least_direct_gap_slope_with_log_volume_eV": 2.96, "hydrostatic_bulk_modulus_GPa": 15.0}, "ground_state": {"method": "r²SCAN+rVV10", "program": "dft", "energy_above_hull_meV_per_atom": 82, "band_gap_eV": 2.43, "band_gap_with_spin_orbit_eV": 1.9, "magnetic_order": "none"}, "notes_on_the_results": {"notes": ["With 2% less and more volume (steps of 0.02 in ln V), and the shape and atoms relaxed, the pressure changes by +0.31 and −0.29 GPa, which is a bulk modulus of 15.0 GPa. Each 1% of volume changes a by 0.68%, b by 0.19% and c by 0.05%, and the angles too.", "The r²SCAN+rVV10 gap changes by −76 meV when squeezed and by +68 meV when stretched, so dE/d ln V is 3.59 eV and dE/dP is −239.3 meV per GPa.", "The least direct gap changes by −62 meV when squeezed and by +56 meV when stretched, so its dE/d ln V is 2.96 eV and its dE/dP is −196.9 meV per GPa."]}, "run_times": {"this_property": ["r²SCAN+rVV10 relaxation in a fixed cell, 9 runs (20 atoms, 90 k-points): from 17 s (3 steps) to 40 s (5 steps) on 16 vCPUs (AMD EPYC), summing to 4.5 min.", "r²SCAN+rVV10 single point with band energies, 3 runs (20 atoms, 24 k-points): from 10 s (bands at 42 k-points) to 14 s (bands at 51 k-points) on 16 vCPUs (AMD EPYC), summing to 35 s.", "Together these used 82 vCPU-minutes."]}}